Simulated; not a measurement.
{"formula": "KCuP3O9", "space_group": "P1", "property": "orbital make-up of the electronic states", "method": {"name": "r²SCAN+U (U = 3 eV on Cu), with Löwdin's projections of the states", "program": "our DFT code", "known_error": "In our tests on eleven compounds of Cr to Ni, VASP's U, which acts on other orbitals than our DFT code's, gave the d states 1 to 9 points more of the valence edge, in one made the lowest empty state another band's, and moved the d states' centre up by up to 0.4 eV and the anion's p down by up to 0.6 in the five where those were compared, while another choice of orbitals often changes a share by 10 to 60% of itself."}, "notes": ["Our DFT code projects the states on free atoms' orbitals, made orthogonal by Löwdin's method, and our own script averages over energy, so counts and shares are approximate.", "A shell's centre is the mean energy of the middle 80% of its filled states, over all its element's atoms, and its marks are the means around their 10% and 90% points. Its count includes its share of the bonds, so a formally empty shell has one too.", "Energies are from the valence-band top, and states are counted down to −12 eV, or −17 for K 3p. A shell may have gaps between its marks, so its centre is a mean and needn't be a level. Weight in a distant band can pull a mark far out, and the centre too.", "The U lowers the filled states of the shell that it acts on and raises the empty ones, so these figures depend on its size.", "The shares of the highest filled and the lowest empty state are means over any states that are degenerate with them. Those within 0.3 eV can differ, since a flatter band nearby can outweigh that state.", "The rest of the states lies in shells that aren't named, such as most elements' outer s, or in no orbital, as between the atoms. Most metals' empty p shells aren't projected on, so their neighbours' counts and shares take in part of that weight.", "The remaining notes are on the crystal's structure and ground state.", "In our tests on ten oxides and oxychlorides of divalent Cu, the gap in r²SCAN with a U missed measured ones by 0.4 eV on average, and was from 1.0 too narrow to 0.4 too wide.", "r²SCAN+U can choose the wrong magnetic order, or give one to a crystal that really has none.", "With a U, an order of the d orbitals can distort a crystal far more than it really does."], "caution": "Some of these results are doubtful; see the notes after them.", "structure": {"cell": {"a": 6.095, "b": 6.397, "c": 6.407, "alpha": 107.96, "beta": 106.86, "gamma": 106.9}, "sites": [["K", "1a", 0, 0, 0], ["Cu", "1a", 0.493, 0.498, 0.4863], ["P", "1a", 0.0173, 0.6049, 0.4576], ["P", "1a", 0.47, 0.0236, 0.5938], ["P", "1a", 0.5946, 0.4665, 0.007], ["O", "1a", 0.1394, 0.4369, 0.3976], ["O", "1a", 0.2223, 0.8754, 0.6246], ["O", "1a", 0.3879, 0.1254, 0.4218], ["O", "1a", 0.4157, 0.3912, 0.1128], ["O", "1a", 0.5553, 0.6009, 0.8581], ["O", "1a", 0.6099, 0.8706, 0.5541], ["O", "1a", 0.6326, 0.2314, 0.864], ["O", "1a", 0.845, 0.5504, 0.5771], ["O", "1a", 0.8766, 0.627, 0.217]], "relaxed_in": "r²SCAN+U (U = 3 eV on Cu)", "starting_structure": "a calculated one from the Open Quantum Materials Database"}, "values": {"filled_shells": {"K 3p": {"electrons_per_atom": 6.0, "centre_eV": -11.13, "lower_mark_eV": -11.2, "upper_mark_eV": -11.0}, "Cu 3d": {"electrons_per_atom": 9.1, "centre_eV": -3.16, "lower_mark_eV": -5.4, "upper_mark_eV": -0.9}, "P 3p": {"electrons_per_atom": 1.1, "centre_eV": -6.11, "lower_mark_eV": -10.4, "upper_mark_eV": -2.1}, "O 2p": {"electrons_per_atom": 5.0, "centre_eV": -3.46, "lower_mark_eV": -7.7, "upper_mark_eV": -1.0}}, "shares_within_0.3_eV_of_the_valence_band_top_percent": {"O 2p": 53, "Cu 3d": 42, "P 3p": 1, "the rest": 4}, "shares_within_0.3_eV_of_the_conduction_band_bottom_percent": {"Cu 3d": 77, "O 2p": 15, "P 3p": 2, "the rest": 6}, "shares_of_the_highest_filled_state_percent": {"O 2p": 53, "Cu 3d": 42, "P 3p": 2, "the rest": 4}, "shares_of_the_lowest_empty_state_percent": {"Cu 3d": 79, "O 2p": 13, "P 3p": 2, "the rest": 7}, "other_spins_edge_below_the_valence_band_top_eV": 0.4, "other_spins_edge_above_the_conduction_band_bottom_eV": 2.91, "top_and_bottom_have_opposite_spins": false}, "ground_state": {"method": "r²SCAN+U", "program": "our DFT code", "energy_above_hull_meV_per_atom": 0, "magnetic_order": "ferromagnetic", "kind_of_order_is_decided_in_this_method": false}, "notes_on_the_results": {"notes": ["What a shell has below the lowest energy that is counted, as in the 2s bands of N, O and F, is left out, so its count can be short. That limit may run through a band here, so the marks and centres of P 3p may depend on it.", "The highest energy at which K 3p holds most of the states is −11.00 eV, with no empty range between that and the next filled states.", "The remaining notes are on the crystal's structure and ground state.", "The crystal's relaxation began in space group R3 with 14 atoms in the primitive cell, and didn't keep that symmetry.", "The magnetic order is undecided, since the lowest states are too close to rank with confidence.", "The electrons with a U may settle in several states, and this is the lowest that a search found in this cell."]}, "run_times": {"this_property": ["Our DFT code, r²SCAN+U single point with density of states (14 atoms, 5×5×5 k-mesh, 1,100-point k-mesh for the density of states, spin-polarised): 3.7 min on 16 vCPUs (Intel Xeon)."]}}